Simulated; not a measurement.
{"material": "amorphous Sc₂Zr₂O₇ on GaN", "family": "amorphous insulators on GaN and silicon carbide", "design": {"channel": "GaN", "host": "Sc", "guest": "Zr", "share": 0.5, "nitrogen": 0}, "what": "one periodic stack of amorphous Sc₂Zr₂O₇ and GaN(0001), with two interfaces", "formula": "Ga120Sc20Zr20H18N120O79", "method": "Quenched from the melt with the learned potential PET-MAD, and partly relaxed in r²SCAN with the channel's inner planes held. The barriers use this stack's line-up, HSE06 edges for the channel, and dielectric-dependent PBE0 edges for the vibrating glass. The channel is two mirrored halves, whose backs are capped with hydrogen and face each other across a gap.", "check_against_measurements": {"summary": "Barriers for holes were compared with 18 photoemission values from three groups, mostly of simple oxides on GaN. A change of insulator within one group's values was 0.63 eV off, against 1.03 eV for predicting no change, but among the metal oxides alone it was hardly better than predicting no change. Barriers for electrons failed the same check (1.6 eV off, no better than no change), and oxynitrides, the interface's own dipole and the other properties are unchecked.", "properties": {"barrier for holes": {"bar": "missed, with an error in a change of 0.63 eV, where 0.5 was allowed and predicting no change gives 1.03", "least_change_taken_as_resolved": "0.65 eV"}}, "failed": {"barrier for electrons": "an error in a change of 1.63 eV, against a bar of 0.50 and 1.60 for predicting no change"}}, "known_limit": "Against 12 measured cases on GaN and SiC, ten of this method's conduction edges were within about 0.8 eV, as often high as low. MgO's was about 3 eV too low, and that of an oxide of Al and Ti 1.5 eV too high. So a change in the barrier for electrons between insulators was no better than predicting none.", "caveats": ["By our own rule, a cell is partly crystallised if its cations' strongest Bragg peak is over half a perfect crystal's. Glassy ones have 0.15 to 0.4 of it, and some lie between.", "The hybrid's gaps of these glasses can miss those of real films by about 2 eV either way. Silica's is 9.9 eV against a measured 8.9 (Afanas'ev and Stesmans, 2000), and MgO's barriers on GaN are 2.3 eV for holes and 0.1 for electrons, against a measured 1.2 and 2.8 (Supardan and colleagues, 2019)."], "against_photoemission": "This very pair wasn't compared. In the check's ZrO₂ on GaN, the insulator's conduction edge over the channel's valence edge is 0.32 eV below one group's measured value, and the barrier for holes is 0.75 eV above one group's measured value. This design may miss by another amount.", "quench_ps": 13.8, "partly_crystallised": false, "strongest_bragg_peak_of_the_cations": 0.267, "barriers_ev": {"electrons": 1.703, "holes": 0.939}, "r2scan_gap_at_one_k_point_ev": 2.212, "largest_force_left_ev_angstrom": 0.136, "structure_from_learned_potential": {"lattice_angstrom": [[9.567, 5.524, 0.0], [-9.567, 5.524, 0.0], [0.0, 0.0, 46.935]], "sites_fractional": [["Ga", 0.0048, 0.5023, 0.5979], ["Ga", 0.1735, 0.8337, 0.5987], ["Ga", 0.0087, 0.0015, 0.5976], ["Ga", 0.1698, 0.3328, 0.5967], ["Ga", 0.3354, 0.6644, 0.596], ["Ga", 0.3425, 0.173, 0.599], ["Ga", 0.5035, 0.5034, 0.5983], ["Ga", 0.6727, 0.8352, 0.5965], ["Ga", 0.5075, 0.0036, 0.5976], ["Ga", 0.6705, 0.3344, 0.5996], ["Ga", 0.8333, 0.667, 0.5986], ["Ga", 0.8414, 0.1729, 0.5974], ["N", 0.1692, 0.6682, 0.5837], ["N", 0.3395, 0.004, 0.5848], ["N", 0.174, 0.1673, 0.5839], ["N", 0.3373, 0.4994, 0.5835], ["N", 0.5051, 0.8357, 0.5841], ["N", 0.5071, 0.3381, 0.5851], ["N", 0.6686, 0.6671, 0.5836], ["N", 0.8408, 0.0035, 0.5842], ["N", 0.6722, 0.1702, 0.5846], ["N", 0.8354, 0.5003, 0.5849], ["N", 0.0041, 0.8314, 0.5852], ["N", 0.0059, 0.3376, 0.5833], ["Ga", 0.1663, 0.6668, 0.5424], ["Ga", 0.3339, 0.0007, 0.543], ["Ga", 0.1678, 0.1666, 0.5425], ["Ga", 0.334, 0.4997, 0.5422], ["Ga", 0.5009, 0.834, 0.5424], ["Ga", 0.5011, 0.3339, 0.5431], ["Ga", 0.6668, 0.6662, 0.5424], ["Ga", 0.8346, 0.0007, 0.5426], ["Ga", 0.6675, 0.1676, 0.5427], ["Ga", 0.8333, 0.4997, 0.5431], ["Ga", 0.0004, 0.8326, 0.543], ["Ga", 0.0008, 0.3341, 0.5422], ["N", 0.0, 0.5, 0.5288], ["N", 0.1667, 0.8333, 0.5288], ["N", 0.0, 0.0, 0.5288], ["N", 0.1667, 0.3333, 0.5288], ["N", 0.3333, 0.6667, 0.5288], ["N", 0.3333, 0.1667, 0.5288], ["N", 0.5, 0.5, 0.5288], ["N", 0.6667, 0.8333, 0.5288], ["N", 0.5, 0.0, 0.5288], ["N", 0.6667, 0.3333, 0.5288], ["N", 0.8333, 0.6667, 0.5288], ["N", 0.8333, 0.1667, 0.5288], ["Ga", 0.0, 0.5, 0.4871], ["Ga", 0.1667, 0.8333, 0.4871], ["Ga", 0.0, 0.0, 0.4871], ["Ga", 0.1667, 0.3333, 0.4871], ["Ga", 0.3333, 0.6667, 0.4871], ["Ga", 0.3333, 0.1667, 0.4871], ["Ga", 0.5, 0.5, 0.4871], ["Ga", 0.6667, 0.8333, 0.4871], ["Ga", 0.5, 0.0, 0.4871], ["Ga", 0.6667, 0.3333, 0.4871], ["Ga", 0.8333, 0.6667, 0.4871], ["Ga", 0.8333, 0.1667, 0.4871], ["N", 0.1667, 0.6667, 0.4735], ["N", 0.3333, 1.0, 0.4735], ["N", 0.1667, 0.1667, 0.4735], ["N", 0.3333, 0.5, 0.4735], ["N", 0.5, 0.8333, 0.4735], ["N", 0.5, 0.3333, 0.4735], ["N", 0.6667, 0.6667, 0.4735], ["N", 0.8333, 1.0, 0.4735], ["N", 0.6667, 0.1667, 0.4735], ["N", 0.8333, 0.5, 0.4735], ["N", 0.0, 0.8333, 0.4735], ["N", 1.0, 0.3333, 0.4735], ["Ga", 0.1667, 0.6667, 0.4318], ["Ga", 0.3333, 1.0, 0.4318], ["Ga", 0.1667, 0.1667, 0.4318], ["Ga", 0.3333, 0.5, 0.4318], ["Ga", 0.5, 0.8333, 0.4318], ["Ga", 0.5, 0.3333, 0.4318], ["Ga", 0.6667, 0.6667, 0.4318], ["Ga", 0.8333, 1.0, 0.4318], ["Ga", 0.6667, 0.1667, 0.4318], ["Ga", 0.8333, 0.5, 0.4318], ["Ga", 0.0, 0.8333, 0.4318], ["Ga", 1.0, 0.3333, 0.4318], ["N", 0.0, 0.5, 0.4182], ["N", 0.1667, 0.8333, 0.4182], ["N", 0.0, 0.0, 0.4182], ["N", 0.1667, 0.3333, 0.4182], ["N", 0.3333, 0.6667, 0.4182], ["N", 0.3333, 0.1667, 0.4182], ["N", 0.5, 0.5, 0.4182], ["N", 0.6667, 0.8333, 0.4182], ["N", 0.5, 0.0, 0.4182], ["N", 0.6667, 0.3333, 0.4182], ["N", 0.8333, 0.6667, 0.4182], ["N", 0.8333, 0.1667, 0.4182], ["Ga", 0.0, 0.5, 0.3765], ["Ga", 0.1667, 0.8333, 0.3765], ["Ga", 0.0, 0.0, 0.3765], ["Ga", 0.1667, 0.3333, 0.3765], ["Ga", 0.3333, 0.6667, 0.3765], ["Ga", 0.3333, 0.1667, 0.3765], ["Ga", 0.5, 0.5, 0.3765], ["Ga", 0.6667, 0.8333, 0.3765], ["Ga", 0.5, 0.0, 0.3765], ["Ga", 0.6667, 0.3333, 0.3765], ["Ga", 0.8333, 0.6667, 0.3765], ["Ga", 0.8333, 0.1667, 0.3765], ["N", 0.1667, 0.6667, 0.3628], ["N", 0.3333, 1.0, 0.3628], ["N", 0.1667, 0.1667, 0.3628], ["N", 0.3333, 0.5, 0.3628], ["N", 0.5, 0.8333, 0.3628], ["N", 0.5, 0.3333, 0.3628], ["N", 0.6667, 0.6667, 0.3628], ["N", 0.8333, 1.0, 0.3628], ["N", 0.6667, 0.1667, 0.3628], ["N", 0.8333, 0.5, 0.3628], ["N", 0.0, 0.8333, 0.3628], ["N", 1.0, 0.3333, 0.3628], ["H", 0.3333, 1.0, 0.3411], ["H", 0.1667, 0.1667, 0.3411], ["H", 0.3333, 0.5, 0.3411], ["H", 0.5, 0.8333, 0.3411], ["H", 0.6667, 0.6667, 0.3411], ["H", 0.6667, 0.1667, 0.3411], ["H", 0.8333, 0.5, 0.3411], ["H", 0.0, 0.8333, 0.3411], ["H", 1.0, 0.3333, 0.3411], ["Ga", 0.0052, 0.4971, 0.9976], ["Ga", 0.1681, 0.8318, 0.9993], ["Ga", 0.0019, 0.9973, 0.0002], ["Ga", 0.1682, 0.3326, 0.9998], ["Ga", 0.3331, 0.6662, 0.9999], ["Ga", 0.3346, 0.1636, 0.9993], ["Ga", 0.5004, 0.5042, 0.9983], ["Ga", 0.6696, 0.8306, 0.0035], ["Ga", 0.4992, 0.9955, 0.0011], ["Ga", 0.6681, 0.332, 0.0067], ["Ga", 0.836, 0.6665, 0.999], ["Ga", 0.8397, 0.1661, 0.9993], ["N", 0.1661, 0.6652, 0.0132], ["N", 0.3329, 0.9987, 0.014], ["N", 0.1694, 0.1653, 0.0133], ["N", 0.3342, 0.5002, 0.0137], ["N", 0.5008, 0.831, 0.0146], ["N", 0.5009, 0.3349, 0.0127], ["N", 0.6684, 0.6609, 0.0141], ["N", 0.8361, 0.0003, 0.0145], ["N", 0.6701, 0.1648, 0.0131], ["N", 0.8376, 0.4981, 0.0126], ["N", 0.0023, 0.8311, 0.014], ["N", 0.0015, 0.3323, 0.0137], ["Ga", 0.1666, 0.6666, 0.0548], ["Ga", 0.3323, 0.9995, 0.0553], ["Ga", 0.1667, 0.1664, 0.0549], ["Ga", 0.3334, 0.5002, 0.0551], ["Ga", 0.4994, 0.8324, 0.0558], ["Ga", 0.4982, 0.3338, 0.0555], ["Ga", 0.6669, 0.665, 0.0554], ["Ga", 0.8345, 0.0007, 0.0557], ["Ga", 0.6675, 0.1648, 0.0558], ["Ga", 0.8364, 0.502, 0.0553], ["Ga", 0.0008, 0.8334, 0.0551], ["Ga", 0.0005, 0.3337, 0.055], ["N", 0.0, 0.5, 0.069], ["N", 0.1667, 0.8333, 0.069], ["N", 0.0, 0.0, 0.069], ["N", 0.1667, 0.3333, 0.069], ["N", 0.3333, 0.6667, 0.069], ["N", 0.3333, 0.1667, 0.069], ["N", 0.5, 0.5, 0.069], ["N", 0.6667, 0.8333, 0.069], ["N", 0.5, 0.0, 0.069], ["N", 0.6667, 0.3333, 0.069], ["N", 0.8333, 0.6667, 0.069], ["N", 0.8333, 0.1667, 0.069], ["Ga", 0.0, 0.5, 0.1107], ["Ga", 0.1667, 0.8333, 0.1107], ["Ga", 0.0, 0.0, 0.1107], ["Ga", 0.1667, 0.3333, 0.1107], ["Ga", 0.3333, 0.6667, 0.1107], ["Ga", 0.3333, 0.1667, 0.1107], ["Ga", 0.5, 0.5, 0.1107], ["Ga", 0.6667, 0.8333, 0.1107], ["Ga", 0.5, 0.0, 0.1107], ["Ga", 0.6667, 0.3333, 0.1107], ["Ga", 0.8333, 0.6667, 0.1107], ["Ga", 0.8333, 0.1667, 0.1107], ["N", 0.1667, 0.6667, 0.1243], ["N", 0.3333, 1.0, 0.1243], ["N", 0.1667, 0.1667, 0.1243], ["N", 0.3333, 0.5, 0.1243], ["N", 0.5, 0.8333, 0.1243], ["N", 0.5, 0.3333, 0.1243], ["N", 0.6667, 0.6667, 0.1243], ["N", 0.8333, 1.0, 0.1243], ["N", 0.6667, 0.1667, 0.1243], ["N", 0.8333, 0.5, 0.1243], ["N", 0.0, 0.8333, 0.1243], ["N", 1.0, 0.3333, 0.1243], ["Ga", 0.1667, 0.6667, 0.166], ["Ga", 0.3333, 1.0, 0.166], ["Ga", 0.1667, 0.1667, 0.166], ["Ga", 0.3333, 0.5, 0.166], ["Ga", 0.5, 0.8333, 0.166], ["Ga", 0.5, 0.3333, 0.166], ["Ga", 0.6667, 0.6667, 0.166], ["Ga", 0.8333, 1.0, 0.166], ["Ga", 0.6667, 0.1667, 0.166], ["Ga", 0.8333, 0.5, 0.166], ["Ga", 0.0, 0.8333, 0.166], ["Ga", 1.0, 0.3333, 0.166], ["N", 0.0, 0.5, 0.1796], ["N", 0.1667, 0.8333, 0.1796], ["N", 0.0, 0.0, 0.1796], ["N", 0.1667, 0.3333, 0.1796], ["N", 0.3333, 0.6667, 0.1796], ["N", 0.3333, 0.1667, 0.1796], ["N", 0.5, 0.5, 0.1796], ["N", 0.6667, 0.8333, 0.1796], ["N", 0.5, 0.0, 0.1796], ["N", 0.6667, 0.3333, 0.1796], ["N", 0.8333, 0.6667, 0.1796], ["N", 0.8333, 0.1667, 0.1796], ["Ga", 0.0, 0.5, 0.2213], ["Ga", 0.1667, 0.8333, 0.2213], ["Ga", 0.0, 0.0, 0.2213], ["Ga", 0.1667, 0.3333, 0.2213], ["Ga", 0.3333, 0.6667, 0.2213], ["Ga", 0.3333, 0.1667, 0.2213], ["Ga", 0.5, 0.5, 0.2213], ["Ga", 0.6667, 0.8333, 0.2213], ["Ga", 0.5, 0.0, 0.2213], ["Ga", 0.6667, 0.3333, 0.2213], ["Ga", 0.8333, 0.6667, 0.2213], ["Ga", 0.8333, 0.1667, 0.2213], ["N", 0.1667, 0.6667, 0.235], ["N", 0.3333, 1.0, 0.235], ["N", 0.1667, 0.1667, 0.235], ["N", 0.3333, 0.5, 0.235], ["N", 0.5, 0.8333, 0.235], ["N", 0.5, 0.3333, 0.235], ["N", 0.6667, 0.6667, 0.235], ["N", 0.8333, 1.0, 0.235], ["N", 0.6667, 0.1667, 0.235], ["N", 0.8333, 0.5, 0.235], ["N", 0.0, 0.8333, 0.235], ["N", 1.0, 0.3333, 0.235], ["H", 0.3333, 1.0, 0.2567], ["H", 0.1667, 0.1667, 0.2567], ["H", 0.3333, 0.5, 0.2567], ["H", 0.5, 0.8333, 0.2567], ["H", 0.6667, 0.6667, 0.2567], ["H", 0.6667, 0.1667, 0.2567], ["H", 0.8333, 0.5, 0.2567], ["H", 0.0, 0.8333, 0.2567], ["H", 1.0, 0.3333, 0.2567], ["O", 0.8964, 0.8894, 0.911], ["O", 0.86, 0.6692, 0.9608], ["O", 0.9454, 0.9834, 0.7936], ["Zr", 0.6024, 0.4625, 0.7228], ["Sc", 0.6263, 0.9458, 0.8173], ["Zr", 0.3797, 0.0264, 0.9342], ["O", 0.6319, 0.9253, 0.9175], ["O", 0.22, 0.4483, 0.6846], ["Zr", 0.0474, 0.079, 0.7102], ["O", 0.9926, 0.4933, 0.6372], ["O", 0.1894, 0.6391, 0.785], ["O", 0.9071, 0.1297, 0.906], ["Sc", 0.8987, 0.7565, 0.7133], ["Sc", 0.2638, 0.3599, 0.7668], ["O", 0.6153, 0.2984, 0.706], ["O", 0.6681, 0.1955, 0.8608], ["O", 0.121, 0.1748, 0.7481], ["Zr", 0.7021, 0.1185, 0.8943], ["O", 0.8539, 0.3224, 0.908], ["O", 0.3561, 0.1762, 0.9596], ["O", 0.5501, 0.1592, 0.911], ["O", 0.252, 0.7897, 0.8511], ["O", 0.3673, 0.097, 0.8647], ["O", 0.4803, 0.4008, 0.7572], ["Sc", 0.7913, 0.2665, 0.7194], ["O", 0.5177, 0.7835, 0.7375], ["O", 0.4784, 0.3337, 0.8374], ["Sc", 0.0617, 0.0781, 0.8952], ["Sc", 0.0259, 0.3499, 0.6615], ["Sc", 0.2222, 0.8722, 0.7146], ["O", 0.8017, 0.6422, 0.6375], ["O", 0.0235, 0.0026, 0.6374], ["O", 0.3298, 0.6701, 0.6345], ["Zr", 0.5635, 0.2976, 0.8742], ["O", 0.1739, 0.328, 0.961], ["O", 0.8631, 0.1626, 0.9601], ["Sc", 0.2397, 0.8139, 0.8097], ["Zr", 0.6508, 0.6692, 0.6623], ["Sc", 0.3193, 0.3575, 0.6624], ["O", 0.4352, 0.8607, 0.7993], ["O", 0.1799, 0.2879, 0.9094], ["O", 0.983, 0.973, 0.9615], ["Zr", 0.8133, 0.9756, 0.9386], ["Zr", 0.1398, 0.0131, 0.7746], ["Sc", 0.5048, 0.7017, 0.9405], ["O", 0.709, 0.5959, 0.8039], ["O", 0.4415, 0.3632, 0.8992], ["O", 0.3852, 0.5186, 0.7975], ["O", 0.1821, 0.9984, 0.9147], ["O", 0.819, 0.1013, 0.7387], ["O", 0.67, 0.3233, 0.6406], ["O", 0.1736, 0.832, 0.959], ["O", 0.8644, 0.1794, 0.6362], ["Zr", 0.0091, 0.5945, 0.7633], ["Zr", 0.5548, 0.1594, 0.6697], ["O", 0.5834, 0.9106, 0.8591], ["O", 0.4802, 0.5124, 0.959], ["Zr", 0.2681, 0.1608, 0.8362], ["O", 0.8929, 0.3861, 0.6875], ["O", 0.9619, 0.1608, 0.6856], ["O", 0.2268, 0.183, 0.688], ["O", 0.4987, 0.5143, 0.6385], ["Zr", 0.3648, 0.8249, 0.6577], ["Zr", 0.9405, 0.4949, 0.8827], ["O", 0.0351, 0.6953, 0.9052], ["Sc", 0.1781, 0.6635, 0.9346], ["Zr", 0.9198, 0.1431, 0.7776], ["Zr", 0.3646, 0.6131, 0.7059], ["Sc", 0.8631, 0.0157, 0.6536], ["O", 0.6747, 0.8193, 0.9647], ["O", 0.4855, 0.9989, 0.963], ["O", 0.3288, 0.5856, 0.8516], ["O", 0.2025, 0.3017, 0.8489], ["O", 0.9963, 0.7464, 0.7855], ["Zr", 0.4281, 0.6991, 0.7758], ["Zr", 0.8101, 0.7639, 0.7812], ["O", 0.0391, 0.6918, 0.7269], ["O", 0.1699, 0.329, 0.6356], ["O", 0.3391, 0.682, 0.9605], ["O", 0.5183, 0.0074, 0.638], ["Sc", 0.3219, 0.4383, 0.881], ["O", 0.2133, 0.9774, 0.8121], ["O", 0.7765, 0.1195, 0.8036], ["O", 0.6399, 0.8012, 0.7911], ["O", 0.3268, 0.8486, 0.907], ["O", 0.3025, 0.5374, 0.7454], ["O", 0.4252, 0.6308, 0.9027], ["O", 0.0807, 0.9124, 0.694], ["O", 0.703, 0.836, 0.6356], ["Sc", 0.3425, 0.3303, 0.9388], ["O", 0.0859, 0.3275, 0.7896], ["O", 0.1005, 0.0093, 0.8606], ["O", 0.1268, 0.5055, 0.9067], ["O", 0.2082, 0.8535, 0.6381], ["O", 0.2556, 0.9612, 0.7514], ["Sc", 0.2068, 0.9121, 0.8767], ["O", 0.8077, 0.8739, 0.6922], ["Zr", 0.027, 0.3268, 0.931], ["Sc", 0.8353, 0.4921, 0.6591], ["Sc", 0.1999, 0.0209, 0.6584], ["O", 0.9611, 0.9088, 0.7431], ["O", 0.2821, 0.7399, 0.697], ["Sc", 0.1639, 0.4445, 0.827], ["O", 0.5284, 0.7687, 0.6806], ["O", 0.8635, 0.4032, 0.7525], ["O", 0.6515, 0.0812, 0.6931], ["O", 0.0338, 0.4917, 0.959], ["O", 0.7567, 0.5884, 0.6893], ["O", 0.0195, 0.4651, 0.8475], ["O", 0.7515, 0.4694, 0.8763], ["Sc", 0.6683, 0.9244, 0.7119], ["Sc", 0.5209, 0.4438, 0.8009], ["O", 0.4898, 0.5129, 0.6961], ["Zr", 0.9948, 0.8133, 0.9354], ["Zr", 0.4026, 0.7633, 0.8746], ["O", 0.3623, 0.0083, 0.6827], ["O", 0.358, 0.1915, 0.639], ["O", 0.2749, 0.2147, 0.7934], ["O", 0.7487, 0.6399, 0.7444]]}, "structure_after_r2scan": {"lattice_angstrom": [[9.567, 5.524, 0.0], [-9.567, 5.524, 0.0], [0.0, 0.0, 46.935]], "sites_fractional": [["Ga", 0.9991, 0.5002, 0.5983], ["Ga", 0.1673, 0.8318, 0.5981], ["Ga", 0.0026, 0.9997, 0.5973], ["Ga", 0.1646, 0.331, 0.5968], ["Ga", 0.33, 0.6629, 0.5956], ["Ga", 0.3379, 0.1699, 0.599], ["Ga", 0.4976, 0.5007, 0.5983], ["Ga", 0.6667, 0.8323, 0.5961], ["Ga", 0.5014, 0.001, 0.5974], ["Ga", 0.6657, 0.3323, 0.5994], ["Ga", 0.8274, 0.6646, 0.599], ["Ga", 0.836, 0.1699, 0.5973], ["N", 0.1633, 0.6657, 0.5836], ["N", 0.3345, 0.0017, 0.5844], ["N", 0.1699, 0.1656, 0.5841], ["N", 0.3321, 0.4975, 0.5834], ["N", 0.5, 0.8339, 0.5839], ["N", 0.502, 0.3357, 0.5851], ["N", 0.6634, 0.6645, 0.5836], ["N", 0.8354, 0.001, 0.5839], ["N", 0.6673, 0.1679, 0.5846], ["N", 0.8305, 0.4988, 0.585], ["N", 0.998, 0.8295, 0.585], ["N", 0.0007, 0.3356, 0.5835], ["Ga", 0.1654, 0.6664, 0.5424], ["Ga", 0.3333, 0.0005, 0.5429], ["Ga", 0.1676, 0.1666, 0.5427], ["Ga", 0.3335, 0.4994, 0.5423], ["Ga", 0.5002, 0.8339, 0.5424], ["Ga", 0.5005, 0.3337, 0.5431], ["Ga", 0.6663, 0.6659, 0.5424], ["Ga", 0.834, 0.0005, 0.5425], ["Ga", 0.6669, 0.1673, 0.5428], ["Ga", 0.8328, 0.4998, 0.5432], ["Ga", 0.9995, 0.8322, 0.5431], ["Ga", 0.0003, 0.3341, 0.5424], ["N", 0.0, 0.5, 0.5288], ["N", 0.1667, 0.8333, 0.5288], ["N", 0.0, 0.0, 0.5288], ["N", 0.1667, 0.3333, 0.5288], ["N", 0.3333, 0.6667, 0.5288], ["N", 0.3333, 0.1667, 0.5288], ["N", 0.5, 0.5, 0.5288], ["N", 0.6667, 0.8333, 0.5288], ["N", 0.5, 0.0, 0.5288], ["N", 0.6667, 0.3333, 0.5288], ["N", 0.8333, 0.6667, 0.5288], ["N", 0.8333, 0.1667, 0.5288], ["Ga", 0.0, 0.5, 0.4871], ["Ga", 0.1667, 0.8333, 0.4871], ["Ga", 0.0, 0.0, 0.4871], ["Ga", 0.1667, 0.3333, 0.4871], ["Ga", 0.3333, 0.6667, 0.4871], ["Ga", 0.3333, 0.1667, 0.4871], ["Ga", 0.5, 0.5, 0.4871], ["Ga", 0.6667, 0.8333, 0.4871], ["Ga", 0.5, 0.0, 0.4871], ["Ga", 0.6667, 0.3333, 0.4871], ["Ga", 0.8333, 0.6667, 0.4871], ["Ga", 0.8333, 0.1667, 0.4871], ["N", 0.1667, 0.6667, 0.4735], ["N", 0.3333, 1.0, 0.4735], ["N", 0.1667, 0.1667, 0.4735], ["N", 0.3333, 0.5, 0.4735], ["N", 0.5, 0.8333, 0.4735], ["N", 0.5, 0.3333, 0.4735], ["N", 0.6667, 0.6667, 0.4735], ["N", 0.8333, 1.0, 0.4735], ["N", 0.6667, 0.1667, 0.4735], ["N", 0.8333, 0.5, 0.4735], ["N", 0.0, 0.8333, 0.4735], ["N", 1.0, 0.3333, 0.4735], ["Ga", 0.1667, 0.6667, 0.4318], ["Ga", 0.3333, 1.0, 0.4318], ["Ga", 0.1667, 0.1667, 0.4318], ["Ga", 0.3333, 0.5, 0.4318], ["Ga", 0.5, 0.8333, 0.4318], ["Ga", 0.5, 0.3333, 0.4318], ["Ga", 0.6667, 0.6667, 0.4318], ["Ga", 0.8333, 1.0, 0.4318], ["Ga", 0.6667, 0.1667, 0.4318], ["Ga", 0.8333, 0.5, 0.4318], ["Ga", 0.0, 0.8333, 0.4318], ["Ga", 1.0, 0.3333, 0.4318], ["N", 0.0, 0.5, 0.4182], ["N", 0.1667, 0.8333, 0.4182], ["N", 0.0, 0.0, 0.4182], ["N", 0.1667, 0.3333, 0.4182], ["N", 0.3333, 0.6667, 0.4182], ["N", 0.3333, 0.1667, 0.4182], ["N", 0.5, 0.5, 0.4182], ["N", 0.6667, 0.8333, 0.4182], ["N", 0.5, 0.0, 0.4182], ["N", 0.6667, 0.3333, 0.4182], ["N", 0.8333, 0.6667, 0.4182], ["N", 0.8333, 0.1667, 0.4182], ["Ga", 0.0, 0.5, 0.3765], ["Ga", 0.1667, 0.8333, 0.3765], ["Ga", 0.0, 0.0, 0.3765], ["Ga", 0.1667, 0.3333, 0.3765], ["Ga", 0.3333, 0.6667, 0.3765], ["Ga", 0.3333, 0.1667, 0.3765], ["Ga", 0.5, 0.5, 0.3765], ["Ga", 0.6667, 0.8333, 0.3765], ["Ga", 0.5, 0.0, 0.3765], ["Ga", 0.6667, 0.3333, 0.3765], ["Ga", 0.8333, 0.6667, 0.3765], ["Ga", 0.8333, 0.1667, 0.3765], ["N", 0.1667, 0.6667, 0.3628], ["N", 0.3333, 1.0, 0.3628], ["N", 0.1667, 0.1667, 0.3628], ["N", 0.3333, 0.5, 0.3628], ["N", 0.5, 0.8333, 0.3628], ["N", 0.5, 0.3333, 0.3628], ["N", 0.6667, 0.6667, 0.3628], ["N", 0.8333, 1.0, 0.3628], ["N", 0.6667, 0.1667, 0.3628], ["N", 0.8333, 0.5, 0.3628], ["N", 0.0, 0.8333, 0.3628], ["N", 1.0, 0.3333, 0.3628], ["H", 0.3333, 1.0, 0.3411], ["H", 0.1667, 0.1667, 0.3411], ["H", 0.3333, 0.5, 0.3411], ["H", 0.5, 0.8333, 0.3411], ["H", 0.6667, 0.6667, 0.3411], ["H", 0.6667, 0.1667, 0.3411], ["H", 0.8333, 0.5, 0.3411], ["H", 0.0, 0.8333, 0.3411], ["H", 1.0, 0.3333, 0.3411], ["Ga", 0.0038, 0.4988, 0.9983], ["Ga", 0.1667, 0.8345, 0.9996], ["Ga", 0.9999, 0.9996, 0.0005], ["Ga", 0.1664, 0.3346, 0.0001], ["Ga", 0.3325, 0.668, 0.9992], ["Ga", 0.3327, 0.165, 0.9996], ["Ga", 0.4993, 0.5057, 0.9981], ["Ga", 0.6675, 0.8317, 0.0023], ["Ga", 0.4977, 0.9973, 0.0006], ["Ga", 0.6672, 0.334, 0.0062], ["Ga", 0.835, 0.6684, 0.9987], ["Ga", 0.8381, 0.1685, 0.9992], ["N", 0.1664, 0.6679, 0.0131], ["N", 0.3321, 0.0005, 0.0141], ["N", 0.1679, 0.1673, 0.0135], ["N", 0.3335, 0.5023, 0.0136], ["N", 0.4997, 0.8325, 0.0141], ["N", 0.5, 0.3366, 0.0126], ["N", 0.6675, 0.6634, 0.0138], ["N", 0.8335, 0.0014, 0.0142], ["N", 0.6684, 0.1664, 0.0131], ["N", 0.8367, 0.5004, 0.0127], ["N", 0.001, 0.8332, 0.014], ["N", 0.0002, 0.3338, 0.014], ["Ga", 0.167, 0.6671, 0.0547], ["Ga", 0.3323, 0.9997, 0.0553], ["Ga", 0.1665, 0.1667, 0.055], ["Ga", 0.3332, 0.5007, 0.0549], ["Ga", 0.4993, 0.8325, 0.0554], ["Ga", 0.4981, 0.3341, 0.0554], ["Ga", 0.6668, 0.6656, 0.0551], ["Ga", 0.8338, 0.0005, 0.0554], ["Ga", 0.6673, 0.1649, 0.0556], ["Ga", 0.8362, 0.5023, 0.0553], ["Ga", 0.0006, 0.8336, 0.0551], ["Ga", 0.0003, 0.3336, 0.0551], ["N", 0.0, 0.5, 0.069], ["N", 0.1667, 0.8333, 0.069], ["N", 0.0, 0.0, 0.069], ["N", 0.1667, 0.3333, 0.069], ["N", 0.3333, 0.6667, 0.069], ["N", 0.3333, 0.1667, 0.069], ["N", 0.5, 0.5, 0.069], ["N", 0.6667, 0.8333, 0.069], ["N", 0.5, 0.0, 0.069], ["N", 0.6667, 0.3333, 0.069], ["N", 0.8333, 0.6667, 0.069], ["N", 0.8333, 0.1667, 0.069], ["Ga", 0.0, 0.5, 0.1107], ["Ga", 0.1667, 0.8333, 0.1107], ["Ga", 0.0, 0.0, 0.1107], ["Ga", 0.1667, 0.3333, 0.1107], ["Ga", 0.3333, 0.6667, 0.1107], ["Ga", 0.3333, 0.1667, 0.1107], ["Ga", 0.5, 0.5, 0.1107], ["Ga", 0.6667, 0.8333, 0.1107], ["Ga", 0.5, 0.0, 0.1107], ["Ga", 0.6667, 0.3333, 0.1107], ["Ga", 0.8333, 0.6667, 0.1107], ["Ga", 0.8333, 0.1667, 0.1107], ["N", 0.1667, 0.6667, 0.1243], ["N", 0.3333, 1.0, 0.1243], ["N", 0.1667, 0.1667, 0.1243], ["N", 0.3333, 0.5, 0.1243], ["N", 0.5, 0.8333, 0.1243], ["N", 0.5, 0.3333, 0.1243], ["N", 0.6667, 0.6667, 0.1243], ["N", 0.8333, 1.0, 0.1243], ["N", 0.6667, 0.1667, 0.1243], ["N", 0.8333, 0.5, 0.1243], ["N", 0.0, 0.8333, 0.1243], ["N", 1.0, 0.3333, 0.1243], ["Ga", 0.1667, 0.6667, 0.166], ["Ga", 0.3333, 1.0, 0.166], ["Ga", 0.1667, 0.1667, 0.166], ["Ga", 0.3333, 0.5, 0.166], ["Ga", 0.5, 0.8333, 0.166], ["Ga", 0.5, 0.3333, 0.166], ["Ga", 0.6667, 0.6667, 0.166], ["Ga", 0.8333, 1.0, 0.166], ["Ga", 0.6667, 0.1667, 0.166], ["Ga", 0.8333, 0.5, 0.166], ["Ga", 0.0, 0.8333, 0.166], ["Ga", 1.0, 0.3333, 0.166], ["N", 0.0, 0.5, 0.1796], ["N", 0.1667, 0.8333, 0.1796], ["N", 0.0, 0.0, 0.1796], ["N", 0.1667, 0.3333, 0.1796], ["N", 0.3333, 0.6667, 0.1796], ["N", 0.3333, 0.1667, 0.1796], ["N", 0.5, 0.5, 0.1796], ["N", 0.6667, 0.8333, 0.1796], ["N", 0.5, 0.0, 0.1796], ["N", 0.6667, 0.3333, 0.1796], ["N", 0.8333, 0.6667, 0.1796], ["N", 0.8333, 0.1667, 0.1796], ["Ga", 0.0, 0.5, 0.2213], ["Ga", 0.1667, 0.8333, 0.2213], ["Ga", 0.0, 0.0, 0.2213], ["Ga", 0.1667, 0.3333, 0.2213], ["Ga", 0.3333, 0.6667, 0.2213], ["Ga", 0.3333, 0.1667, 0.2213], ["Ga", 0.5, 0.5, 0.2213], ["Ga", 0.6667, 0.8333, 0.2213], ["Ga", 0.5, 0.0, 0.2213], ["Ga", 0.6667, 0.3333, 0.2213], ["Ga", 0.8333, 0.6667, 0.2213], ["Ga", 0.8333, 0.1667, 0.2213], ["N", 0.1667, 0.6667, 0.235], ["N", 0.3333, 1.0, 0.235], ["N", 0.1667, 0.1667, 0.235], ["N", 0.3333, 0.5, 0.235], ["N", 0.5, 0.8333, 0.235], ["N", 0.5, 0.3333, 0.235], ["N", 0.6667, 0.6667, 0.235], ["N", 0.8333, 1.0, 0.235], ["N", 0.6667, 0.1667, 0.235], ["N", 0.8333, 0.5, 0.235], ["N", 0.0, 0.8333, 0.235], ["N", 1.0, 0.3333, 0.235], ["H", 0.3333, 1.0, 0.2567], ["H", 0.1667, 0.1667, 0.2567], ["H", 0.3333, 0.5, 0.2567], ["H", 0.5, 0.8333, 0.2567], ["H", 0.6667, 0.6667, 0.2567], ["H", 0.6667, 0.1667, 0.2567], ["H", 0.8333, 0.5, 0.2567], ["H", 0.0, 0.8333, 0.2567], ["H", 1.0, 0.3333, 0.2567], ["O", 0.8922, 0.9001, 0.9106], ["O", 0.8562, 0.6751, 0.9606], ["O", 0.9122, 0.971, 0.7934], ["Zr", 0.5767, 0.4535, 0.7233], ["Sc", 0.5879, 0.9232, 0.8174], ["Zr", 0.3647, 0.0223, 0.9348], ["O", 0.6336, 0.9363, 0.9166], ["O", 0.1999, 0.4398, 0.6842], ["Zr", 0.0422, 0.0793, 0.7105], ["O", 0.9769, 0.4849, 0.6373], ["O", 0.158, 0.6381, 0.7801], ["O", 0.9062, 0.143, 0.9065], ["Sc", 0.8706, 0.7535, 0.7124], ["Sc", 0.2311, 0.3517, 0.7681], ["O", 0.588, 0.292, 0.7044], ["O", 0.6482, 0.1722, 0.8631], ["O", 0.0915, 0.1687, 0.7494], ["Zr", 0.6965, 0.1315, 0.8992], ["O", 0.8442, 0.334, 0.9118], ["O", 0.3452, 0.1739, 0.9602], ["O", 0.5341, 0.1617, 0.9122], ["O", 0.2052, 0.7586, 0.8517], ["O", 0.3511, 0.0821, 0.8625], ["O", 0.453, 0.3927, 0.7575], ["Sc", 0.7572, 0.2561, 0.7187], ["O", 0.4842, 0.7768, 0.7365], ["O", 0.4331, 0.338, 0.8424], ["Sc", 0.0555, 0.0901, 0.8921], ["Sc", 0.0071, 0.3404, 0.6617], ["Sc", 0.1959, 0.8631, 0.7132], ["O", 0.7885, 0.6372, 0.6376], ["O", 0.0101, 0.9991, 0.6369], ["O", 0.3177, 0.668, 0.6339], ["Zr", 0.5388, 0.2794, 0.8744], ["O", 0.167, 0.3309, 0.9613], ["O", 0.8573, 0.1682, 0.96], ["Sc", 0.2015, 0.792, 0.8099], ["Zr", 0.6345, 0.6638, 0.6625], ["Sc", 0.3063, 0.357, 0.6627], ["O", 0.3979, 0.8443, 0.7992], ["O", 0.179, 0.297, 0.9094], ["O", 0.9779, 0.9788, 0.9619], ["Zr", 0.81, 0.982, 0.9386], ["Zr", 0.1066, 0.0018, 0.7744], ["Sc", 0.4973, 0.6937, 0.9389], ["O", 0.6764, 0.5817, 0.8032], ["O", 0.4339, 0.3457, 0.9013], ["O", 0.3577, 0.5119, 0.797], ["O", 0.1754, 0.0044, 0.9143], ["O", 0.7798, 0.0937, 0.7392], ["O", 0.6582, 0.3191, 0.64], ["O", 0.1687, 0.8382, 0.9592], ["O", 0.853, 0.1706, 0.6361], ["Zr", 0.9727, 0.5892, 0.7615], ["Zr", 0.528, 0.1556, 0.668], ["O", 0.5243, 0.8481, 0.8559], ["O", 0.4758, 0.5127, 0.959], ["Zr", 0.2398, 0.1367, 0.8362], ["O", 0.872, 0.3737, 0.6874], ["O", 0.9446, 0.1474, 0.6864], ["O", 0.2181, 0.1808, 0.6876], ["O", 0.4841, 0.5072, 0.6382], ["Zr", 0.3507, 0.8196, 0.6578], ["Zr", 0.9196, 0.4981, 0.8845], ["O", 0.0202, 0.7035, 0.9051], ["Sc", 0.1693, 0.6683, 0.936], ["Zr", 0.8829, 0.1283, 0.7775], ["Zr", 0.3407, 0.6069, 0.7057], ["Sc", 0.8469, 0.0055, 0.654], ["O", 0.6663, 0.8204, 0.9634], ["O", 0.4792, 0.0003, 0.9627], ["O", 0.2804, 0.5395, 0.8519], ["O", 0.151, 0.2519, 0.8542], ["O", 0.9677, 0.745, 0.7843], ["Zr", 0.3917, 0.6869, 0.7745], ["Zr", 0.7752, 0.752, 0.7811], ["O", 0.0099, 0.6864, 0.7252], ["O", 0.157, 0.3224, 0.6355], ["O", 0.3353, 0.6819, 0.9596], ["O", 0.5015, 0.003, 0.6376], ["Sc", 0.3255, 0.4161, 0.8778], ["O", 0.1917, 0.9645, 0.8101], ["O", 0.7419, 0.1009, 0.8042], ["O", 0.6057, 0.7881, 0.7896], ["O", 0.3113, 0.8406, 0.9073], ["O", 0.2725, 0.5235, 0.7447], ["O", 0.4117, 0.609, 0.9015], ["O", 0.0561, 0.9066, 0.6926], ["O", 0.6878, 0.8294, 0.6352], ["Sc", 0.3332, 0.3293, 0.9393], ["O", 0.0502, 0.3116, 0.7916], ["O", 0.0786, 0.9835, 0.8606], ["O", 0.1153, 0.5173, 0.9069], ["O", 0.1931, 0.8497, 0.6373], ["O", 0.2225, 0.9701, 0.7476], ["Sc", 0.1844, 0.8947, 0.8781], ["O", 0.7719, 0.8547, 0.6907], ["Zr", 0.0261, 0.3359, 0.9311], ["Sc", 0.8199, 0.486, 0.6597], ["Sc", 0.183, 0.0136, 0.6576], ["O", 0.9321, 0.9062, 0.7418], ["O", 0.2527, 0.7271, 0.6958], ["Sc", 0.1068, 0.3921, 0.8323], ["O", 0.5021, 0.7638, 0.6799], ["O", 0.8236, 0.3999, 0.7507], ["O", 0.6251, 0.0746, 0.692], ["O", 0.0299, 0.4956, 0.9598], ["O", 0.7342, 0.5784, 0.6893], ["O", 0.9787, 0.4401, 0.8503], ["O", 0.7264, 0.4535, 0.8757], ["Sc", 0.6402, 0.9186, 0.7112], ["Sc", 0.4849, 0.4324, 0.8018], ["O", 0.4701, 0.5103, 0.6961], ["Zr", 0.989, 0.8247, 0.9356], ["Zr", 0.3527, 0.7202, 0.8741], ["O", 0.3386, 0.9965, 0.6823], ["O", 0.3521, 0.1822, 0.6392], ["O", 0.2491, 0.2086, 0.7948], ["O", 0.7225, 0.6349, 0.744]]}, "definitions": "The barrier for holes is the channel's valence edge less the insulator's, and that for electrons is the insulator's conduction edge less the channel's. By our own rule, the glass's valence edge passes over one filled level for every 20 anions, which in oxides usually puts it 0.2 to 0.7 eV under the highest, and with nitrogen can put it further. Its conduction edge passes over up to as many empty levels that are spread over fewer than ten atoms.", "run_times": ["r²SCAN and HSE06 on the channel's crystal (4 atoms): 11 s on 16 vCPUs (Intel Xeon).", "melt, quench and vibrations of the glass with PET-MAD, 6 runs (99 atoms): 992 to 1,340 s each on 4 vCPUs (Intel Xeon).", "r²SCAN relaxation of the glass in the DFT code, 6 runs (99 atoms): 78 to 622 s each on 16 vCPUs (AMD EPYC, Intel Xeon).", "levels of the glass in the DFT code, once with HSE06 and twice with dielectric-dependent PBE0, 6 runs (99 atoms): 232 to 508 s each on 16 vCPUs (AMD EPYC, Intel Xeon).", "melt and quench of the insulator on the channel with PET-MAD, 10 runs (287 atoms): 849 to 1,214 s each on 16 vCPUs (AMD EPYC, Intel Xeon).", "r²SCAN relaxation of the stack in the DFT code, 10 runs (377 atoms): 338 to 1,812 s each on 16 vCPUs (AMD EPYC, Intel Xeon)."]}